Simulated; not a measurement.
{"formula": "Al", "space_group": "Im-3m", "property": "phonon spectrum", "method": {"name": "harmonic phonons by finite displacements in r²SCAN", "program": "Our DFT code for the forces and phonopy 4.13 for the interpolation, with our own scripts for the force constants and sums", "known_error": "In our tests of r²SCAN, 11 of 136 crystals with a measured structure had an imaginary mode, and in 7 crystals whose lowest mode was at 20i to 73i cm⁻¹, VASP's lay within 9 cm⁻¹ of it."}, "notes": ["The force constants are from frozen waves at 29 distinct wavevectors, on a superlattice that is at least 22 Å across.", "The electrons are smeared by 0.15 eV, which weakens any anomaly that comes from the Fermi surface.", "The zone's boundary is listed only where a wave doubles the cell.", "In a metal an imaginary mode can depend on the functional: in our test on a compound without moments, one of about 70i cm⁻¹ in r²SCAN was a real 75 in PBEsol.", "The k-points can move a metal's low modes far: in our tests a denser mesh raised one by half in one metal, and made a large imaginary one real in another.", "The dispersion's lines are in the reciprocal axes of the conventional cell, and run from Γ up to the wave that doubles the primitive cell. A point with * is interpolated, which is least sure for the lowest branches, and can make a real mode imaginary. A mode with * that lies below the lowest calculated one may be the interpolation's own error.", "A negative frequency is an imaginary one.", "The remaining notes are on the crystal's structure and ground state.", "A real form can lie above another if it is made at high pressure or temperature. DFT can also misrank two forms, as r²SCAN puts rutile above anatase, and hcp Co above bcc."], "caution": "Some of these results are doubtful; see the notes after them.", "structure": {"cell": {"a": 3.189}, "sites": [["Al", "2a", 0, 0, 0]], "relaxed_in": "r²SCAN", "starting_structure": "a calculated one from the Materials Project"}, "values": {"has_imaginary_modes": true, "most_imaginary_frequency_cm-1": -113, "most_imaginary_at": "N", "highest_frequency_cm-1": 341, "frequencies_at_zone_boundary_cm-1": {"N": [-113, 232, 341], "H": [305, 305, 305]}, "dispersion_cm-1": {"(ζ, 0, 0)": {"ζ = 0": [0, 0, 0], "ζ = 1/4": [113, 116, 116], "ζ = 1/2": [224, 224, 237], "ζ = 3/4": [287, 287, 298], "ζ = 1": [305, 305, 305]}, "(ζ, ζ, 0)": {"ζ = 0": [0, 0, 0], "ζ = 1/8": [-48, 82, 126], "ζ = 1/4": [-96, 156, 234], "ζ = 3/8": [-113, 207, 312], "ζ = 5/12*": [-114, 219, 327], "ζ = 1/2": [-113, 232, 341]}, "(ζ, ζ, ζ)": {"ζ = 0": [0, 0, 0], "ζ = 1/4": [90, 90, 281], "ζ = 1/2": [216, 216, 216], "ζ = 3/4": [176, 298, 298], "ζ = 1": [305, 305, 305]}}, "density_of_states": {"bin_width_cm-1": 20, "percent_of_modes": [1, 1, 2, 3, 4, 4, 4, 4, 4, 5, 7, 9, 7, 7, 8, 15, 5, 0], "percent_imaginary": 9.4}, "mean_frequency_cm-1": null, "zero_point_energy_meV_per_atom": null, "vibrational_entropy_J_per_K_mol_atoms": null, "isochoric_heat_capacity_J_per_K_mol_atoms": null}, "ground_state": {"method": "r²SCAN", "program": "our DFT code", "energy_above_hull_meV_per_atom": 114, "magnetic_order": "none"}, "notes_on_the_results": {"notes": ["The imaginary modes weren't calculated again with more k-points, although too few can make one where the bands are steep.", "There are imaginary modes at 7 of the 29 wavevectors that were calculated. The lowest calculated mode is 113i cm⁻¹ at N. It moves the atoms mostly across the wavevector. So the crystal, as calculated, would distort at 0 K, unless zero-point motion prevents it. Heat can make such a structure stable, which harmonic phonons can't show.", "The sums over the modes don't count as values, since they need every mode to be real. With every imaginary mode, which is 9.4% of all, taken as a real one of the same size, the sums over the zone give a mean frequency of 207 cm⁻¹, a zero-point energy of 38.5 meV per atom, and at 298 K an entropy of 30.1 and a heat capacity of 22.7 J/(K·mol of atoms).", "The remaining notes are on the crystal's structure and ground state.", "Another structure of this formula, a measured one (COD 9012002) in space group Fm-3m, lies 113 meV per atom below the crystal."]}, "run_times": {"this_property": ["Our DFT code, r²SCAN single point, 4 runs: from 4 s (1 atom, 24×24×24 k-mesh) to 13 s (2 atoms, 6,912 k-points) on 4 vCPUs (AMD EPYC), summing to 29 s.", "Our DFT code, r²SCAN single point, 31 runs: from 11 s (2 atoms, 6,912 k-points) to 37 s (8 atoms, 1,728 k-points) on 16 vCPUs (AMD EPYC), summing to 11 min.", "phonopy, phonon spectrum and thermal properties from given force constants (1 atom): 3 s on 4 vCPUs (AMD EPYC).", "phonopy, phonon density of states from given force constants (1 atom): 17 s on 4 vCPUs (AMD EPYC).", "phonopy, phonon dispersion from given force constants (1 atom): 2 s on 4 vCPUs (AMD EPYC).", "Together these used 3.0 vCPU-hours."]}}